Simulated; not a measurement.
{"formula": "Y4Se5S", "space_group": "C2/m", "property": "relaxed structure and formation energy", "method": {"name": "r²SCAN+rVV10", "program": "dft"}, "notes": ["A learned potential took the relaxation's first steps, and DFT finished it. No distortion of lower symmetry was looked for, except any that an order of spins or orbitals brings, so the crystal may be unstable against one.", "The hull is built from a list of measured and predicted phases of these elements, in the same method. Most of those were relaxed by a learned potential and then loosely by DFT, which in a few left the potential's cell as it was.", "In our tests the cohesive energies of 22 transition metals missed by 0.4 eV per atom on average, and a compound carries its elements' errors in proportion.", "A label such as Y1 counts that element's sites, in the structure's order.", "The formation energy is relative to hcp Y (ferromagnetic in r²SCAN+rVV10, unlike the real metal; the moments lower that metal by about 40 meV per Y atom), trigonal Se and orthorhombic S₈.", "Our list of phases has no other structure of this formula, so none was compared."], "caution": "Some of these results are doubtful; see the notes after them.", "values": {"formation_energy_eV_per_atom": -2.14, "energy_above_hull_meV_per_atom": 93, "cohesive_energy_eV_per_atom": 5.54, "band_gap_eV": 0.42, "gap_is_direct": false, "least_direct_gap_eV": 0.53, "density_g_per_cm3": 4.68, "volume_Å3_per_atom": 27.76, "magnetic_order": "none", "dimensions_of_bonding": 3, "is_polar": false, "nearest_neighbours_Å": {"Y–Se": 2.72, "Y–S": 2.89}, "neighbours": {"Y1": "5 Se (2 at 2.77, 1 at 2.80 and 2 at 2.88 Å) and 1 S at 3.03 Å [YSe₅S octahedron, angles 83 to 104°]", "Y2": "4 Se (1 at 2.72, 1 at 2.81 and 2 at 2.83 Å) and 2 S at 2.89 Å [YSe₄S₂ octahedron]", "Se1": "4 Y at 2.83 Å", "Se2": "3 Y (1 at 2.72 and 2 at 2.77 Å)", "Se3": "4 Y (1 at 2.80, 1 at 2.81 and 2 at 2.88 Å)", "S": "6 Y (4 at 2.89 and 2 at 3.03 Å)"}, "shortest_distances_of_other_pairs_Å": {"Y–Y": 3.96}, "lowest_mixture_of_other_formulas": [{"formula": "Y2Se3", "space_group": "Fddd", "share_of_atoms": 0.5, "formation_energy_eV_per_atom": -2.192, "structure_is_from": "the Materials Project"}, {"formula": "Y2Se2S", "space_group": "Cmcm", "share_of_atoms": 0.5, "formation_energy_eV_per_atom": -2.275, "structure_is_by_analogy": true}], "energy_above_that_mixture_meV_per_atom": 93}, "structure": {"cell": {"a": 17.724, "b": 4.054, "c": 8.066, "beta": 106.71}, "sites": [["Y", "4i", 0.1785, 0, 0.6216], ["Y", "4i", 0.4958, 0, 0.2426], ["Se", "2a", 0, 0, 0], ["Se", "4i", 0.3355, 0, 0.1547], ["Se", "4i", 0.3389, 0, 0.6412], ["S", "2c", 0, 0, 0.5]], "relaxed_in": "r²SCAN+rVV10", "before_relaxation": {"source": "a calculated one from the Alexandria database", "space_group": "C2/m", "cell": {"a": 17.82, "b": 4.08, "c": 8.201, "beta": 105.53}, "sites": [["Y", "4i", 0.176, 0, 0.614], ["Y", "4i", 0.4972, 0, 0.2439], ["Se", "2a", 0, 0, 0], ["Se", "4i", 0.3379, 0, 0.164], ["Se", "4i", 0.3379, 0, 0.644], ["S", "2c", 0, 0, 0.5]]}}, "notes_on_the_results": {"notes": ["With a gap as narrow as this crystal's, r²SCAN+rVV10 can put the wrong valley lowest, as it does in Ge.", "Through its 5 Se and 1 S, Y1 shares edges with 8 Y, and corners with 2 Y (Y–Se/S–Y 164 to 180°). Through its 4 Se and 2 S, Y2 shares edges with 8 Y, and corners with 5 Y (Y–Se/S–Y 164 to 180°).", "No moments survive from a start with parallel spins.", "The band gap is indirect, from the zone-boundary point k = (1, 0, −0.5) to the zone-boundary point k = (1, 0, 0). The least direct gap lies at Γ. Here k is in the reciprocal axes of the conventional cell.", "In r²SCAN+rVV10, a gap as narrow as this crystal's is often half the real one, or less."], "on_the_method": {"known_error": "On compounds with a large volume per atom in our tests, it missed measured formation enthalpies by 0.06 eV per atom and volumes by 1.7% on average. Its competing phases and elements may have used any of our builds. Put on one zero, their energies agreed within 0.13 meV per atom in nine of ten, but about one magnetic run in fifty ended in another state."}}, "run_times": {"relaxation_and_ground_state": ["The learned potential PET-MAD, first guess at the structure, which DFT may not use (10 atoms): 15 s on 4 vCPUs (AMD EPYC).", "r²SCAN+rVV10 single point (10 atoms, 36 k-points, spin-polarised): 12 s on 4 vCPUs (AMD EPYC).", "r²SCAN+rVV10 single point, 2 runs (10 atoms): 7 s (192 k-points) and 8 s (160 k-points) on 16 vCPUs (AMD EPYC).", "r²SCAN+rVV10 relaxation (10 atoms, 80 k-points, 6 steps): 12 s on 16 vCPUs (AMD EPYC).", "r²SCAN+rVV10 single point with band energies, 2 runs (10 atoms, 96 k-points): 6 s (bands at 27 k-points) and 15 s (bands at 156 k-points) on 16 vCPUs (AMD EPYC).", "Together these used 15 vCPU-minutes."]}}